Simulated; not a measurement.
{"formula": "Bi", "space_group": "Pm-3m", "property": "surface energy and work function", "of": {"face": "(1 1 0)", "termination": "half a plane of Bi, with Bi at 2.29 Å beneath it as cut"}, "method": {"name": "r²SCAN+rVV10 on a slab", "program": "dft", "known_error": "In our r²SCAN tests on four faces of Fe and Ni, work functions were 0.25 to 1.0 eV too low, and Fe's mean surface energy matched measurement; other magnets' are untested."}, "notes": ["The slab was started in the crystal's magnetic order, and no other was tried at the face.", "The surface stress is rough: in our test on one face of a metal, it went from 0.8 to 1.9 N/m with the mesh and the thickness.", "The cut leaves half of one plane on each side, and a face that ends in a whole plane can have very different values. The measurements needn't be of this ending.", "The cut breaks 16.8 Bi–Bi (3.24 Å) bonds per nm², for the two new faces together.", "The slab is bare and stoichiometric. A learned potential (PET-OMat) chose its cut and starting positions, from which r²SCAN+rVV10 relaxed it, with its middle held. A reconstruction may have been missed, and no other thickness was tried.", "The values leave out spin–orbit coupling.", "The remaining notes are on the crystal's structure and ground state.", "A measured crystal that otherwise matches it is reported with a distortion to a lower symmetry, which the calculated one lacks.", "Without spin–orbit coupling, the gap in r²SCAN+rVV10 of a compound of Pb, Bi or Po can be far wider than the real one, as it is in PbTe and Bi₂Te₃.", "r²SCAN+rVV10 can choose the wrong magnetic order, or give one to a crystal that really has none."], "caution": "Some of these results are doubtful; see the notes after them.", "values": {"surface_energy_J_per_m2": null, "work_function_eV": 4.13, "tensile_surface_stress_averaged_over_directions_N_per_m": 0.2, "outer_atoms_move_out_from_slab_middle_A": {"Bi": -0.07}}, "measured": ["The measured work function is 4.34 eV, from the energies of photoelectrons, on a crystalline evaporated film, for the crystal whose published structure has space group R-3m (Apker et al., Physical Review, 1949).", "A measured value depends on the face, and on how clean and flat the surface was.", "Measured on Bi (α-As type, R-3m): work function 4.3 eV.", "Measured on Bi (rhombohedral, R-3m): work function 4.2 eV."], "structure": {"cell": {"a": 3.241}, "sites": [["Bi", "1a", 0, 0, 0]], "relaxed_in": "r²SCAN+rVV10", "starting_structure": "a calculated one from the Materials Project", "slab": {"atoms": 24, "thickness_A": 13.7, "surface_cell": {"a": 4.58, "b": 12.96, "gamma": 90.0}}}, "ground_state": {"method": "r²SCAN+rVV10", "program": "dft", "energy_above_hull_meV_per_atom": 48, "magnetic_order": "antiferromagnetic"}, "notes_on_the_results": {"notes": ["Relaxed in a learned potential, the crystal would itself distort in this face's cell. That may have lowered the surface energy by up to 0.07 J/m², so it isn't given as a value. The slab's free planes may have distorted too, so its other values are less sure.", "Another cut of this face, which the learned potential puts about as low or lower, wasn't calculated to the end or failed a check.", "The remaining notes are on the crystal's structure and ground state.", "The crystal's relaxation began in space group P2_1/m with 4 atoms in the primitive cell, and ended within 0.03 Å of the higher symmetry of space group Pm-3m.", "Another structure of this formula, a measured one (COD 9009658) in space group R-3m, lies 48 meV per atom below the crystal."]}, "run_times": {"this_property": ["The learned potential PET-OMat, first guess at the structure, which DFT may not use (4 atoms): 7 s on 4 vCPUs (Intel Xeon).", "The learned potential PET-OMat, screening and relaxations of candidate slabs, 3 runs (at most 96 atoms): from 28 s (1 face) to 2.1 min (7 faces) on 16 vCPUs (AMD EPYC), summing to 3.5 min.", "r²SCAN+rVV10 relaxation in a fixed cell, 8 runs (spin-polarised, cell with vacuum): from 15 s (8 atoms, 64 k-points, 4 steps) to 5.0 min (24 atoms, 24 k-points, 5 steps) on 16 vCPUs (AMD EPYC), summing to 23 min.", "r²SCAN+rVV10 single point, 12 runs: from 15 s (4 atoms, 1,512 k-points) to 6.5 min (24 atoms, 60 k-points, spin-polarised, cell with vacuum) on 16 vCPUs, summing to 13 min.", "r²SCAN+rVV10 single point with band energies (8 atoms, 144 k-points, bands at 28 k-points, spin-polarised, cell with vacuum): 24 s on 16 vCPUs (AMD EPYC).", "Together these used 11 vCPU-hours.", "These runs were for 5 cuts of its faces together."]}}